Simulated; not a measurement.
{"formula": "Mg2RuIr5B2", "space_group": "P4/mbm", "property": "altermagnetism and spin splitting", "method": {"name": "r²SCAN", "program": "dft", "known_error": "Its classing of a given order agreed with a second analysis for all 137 antiferromagnets in our tests, so it is as sure as the calculated order and structure."}, "notes": ["The values leave out spin–orbit coupling.", "The remaining notes are on the crystal's structure and ground state.", "The magnetic orders were compared without spin–orbit coupling, which is strong on Ru, and can change which is lowest.", "r²SCAN can give a metal moments that are too large, or that the real one lacks, and can choose the wrong order."], "structure": {"cell": {"a": 9.545, "c": 2.902}, "sites": [["Mg", "4g", 0.1774, 0.6774, 0], ["Ru", "2a", 0, 0, 0], ["Ir", "2c", 0, 0.5, 0.5], ["Ir", "8j", 0.0721, 0.2203, 0.5], ["B", "4g", 0.3773, 0.8773, 0]], "relaxed_in": "r²SCAN", "starting_structure": "a calculated one from the Alexandria database"}, "values": {"is_altermagnet": false, "largest_spin_moment_within_a_sphere_μB": 1.44, "best_other_order_less_best_altermagnet_meV_per_magnetic_atom": -100}, "ground_state": {"method": "r²SCAN", "program": "dft", "energy_above_hull_meV_per_atom": 45, "magnetic_order": "antiferromagnetic"}, "notes_on_the_results": {"notes": ["In the calculated order, spins are opposed in all of the Ru–Ru pairs at 2.90 Å. The real crystal's pattern can be another.", "It isn't an altermagnet, since a translation takes one spin's atoms to the other's, which makes the two spins' bands the same at every k-point. Of the orders that were searched, the best altermagnet lies 100 meV per Ru higher. That compares the best order of each sort on the structure and k-points of the search's rougher runs, and so leaves out what each gains by relaxing.", "The remaining notes are on the crystal's structure and ground state.", "Spin–orbit coupling takes the ground state's density of states at the Fermi level from 0.28 to 0.35 per eV per atom."]}}